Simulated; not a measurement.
{"material": "amorphous SiO₂/largely crystalline HfO₂ with an oxide layer of 50% Al and 50% Dy", "family": "dipole layers between amorphous silica and largely crystalline hafnia", "design": {"dopant": "Al", "codopant": "Dy", "share": 50}, "added_cations_1e14_per_cm2": {"Al": 3.63, "Dy": 3.63}, "method": "Learned potentials made this structure. NEP89 quenched the two films, and PET-MAD relaxed them, and then, with every mass set to 25 u, melted the middle of the stack at 5000 K, held it at 3200 K for 4.5 ps, cooled it to 1400 K in 9 ps and then to 100 K, and relaxed it. r²SCAN in our DFT code at 500 eV (PAW, Γ point, dipole correction) then relaxed it for up to 12 steps, towards 0.12 eV/Å. Atoms tagged 0 stayed where the potentials put them, and those tagged 2 moved as one body. The undoped stacks' and crystalline oxides' values were calculated beforehand in our DFT code, with the same PAW files. A threshold shift is the vacuum step of a blank, which is the same stack with a layer of HfO₂, less this stack's. The learned potential is poor for open 4f shells, so it melted Y in place of Dy, and only the DFT relaxation tells the two apart. There Dy is trivalent, with its 4f electrons held in the core, so their levels are left out of the gap.", "check_against_measurements": "This method missed its check: for six elements, differences between mean shifts were 0.32 V off, where 0.25 was allowed and predicting no change gives 0.44. That supports a large change's direction, and not its size. The other quantities are unchecked. Measured with Al alone, in other stacks: +40 mV for each 10¹⁴/cm² (Suarez-Segovia et al., IEEE Electron Device Letters), and +0.12 V for 0.56 nm of its oxide (Zheng et al., IEEE Transactions on Electron Devices, 2022). Measured with Dy alone, in other stacks: about −0.25 V from a 1 nm cap, of which an unknown share reached the interface (Van Elshocht et al., Journal of Vacuum Science and Technology B 27, 209, 2009).", "limits": "There is no silicon channel, gate metal or fixed charge, and the layer was put at the interface by hand. The potentials have no explicit long-range electrostatics. PET-MAD's energies favour large dipoles more than r²SCAN's do, so it probably exaggerates differences between layers. The slab's free faces can set its gap. The melt's height is fixed by an assumed volume for each oxide, which the added thickness mostly repeats.", "note": "This is one small glass. Its step scatters from glass to glass by 0.6 to 1.2 V, depending on the layer, so only the mean of many is a prediction. A state's shares are as our DFT code divides it among the atoms, and another division would give other shares.", "caution": "Some of these results are doubtful; see the notes after them.", "zero_of_the_shifts": "The blank only adds HfO₂ to HfO₂, which should shift nothing, yet its vacuum step lies 0.26 ± 0.05 V from that of the stack with no layer, for an unknown cause. So the zero of these shifts is unsure by about that much, and those from the blank were mostly more negative than the measured ones. This layer's mean shift is negative from the blank and positive from the stack with no layer, so the calculation doesn't show which way it moves a threshold.", "threshold_shift_of_all_cells_V": {"mean": -0.203, "standard_error": 0.077, "cells": 127, "mean_from_the_stack_with_no_layer": 0.067}, "r2SCAN": {"vacuum_step_hafnia_less_silica_eV": -2.478, "slab_gap_eV": 3.614, "highest_filled_state_shares": {"O": 0.95, "Si": 0.02, "Hf": 0.02, "Dy": 0.01, "Al": 0.0}, "lowest_empty_state_shares": {"O": 0.4, "Si": 0.0, "Hf": 0.6, "Dy": 0.0, "Al": 0.0}, "threshold_shift_V": 0.852, "largest_force_left_eV_per_angstrom": 0.118, "dopants": {"Al": {"effective_coordination_number": 4.02, "oxygen_bond_angstrom": 1.785, "share_of_its_oxygens_on_Si": 0.2, "share_of_its_oxygens_on_Hf": 0.87}, "Dy": {"effective_coordination_number": 5.15, "oxygen_bond_angstrom": 2.267, "share_of_its_oxygens_on_Si": 0.39, "share_of_its_oxygens_on_Hf": 0.78}}, "Si_O_Si_bridges": 41, "oxygens_on_one_Si": 14, "O_O_bonds": 0}, "structure_from_the_learned_potentials": {"cell_angstrom": [10.5, 10.5, 29.0], "elements": "O Si O O O O O O O O O O O Si Si Si O O Si Si O O O O Si Si O Si Si O Si O Si O O O O Si O Si Si O O O Si O O O O O Si O O O O O O O Si O Si O Si O O Si Si Si Si O O O O Hf O O O Hf O O O Hf O O Hf O O Hf Hf O O Hf O O O O Hf O O O O Hf Hf O Hf O Hf Hf O Hf O O O Hf O O Hf O O Hf O O O Hf Hf O Hf O O O O Hf Hf O O Hf O O O O O Hf O O O O O O O O Dy O Al O O Dy Al O O Al O Al Dy Dy", "tags": "10011000111011110011001000001110011011000111110101101001111000011100110012112122211122112221111112212122222121121222112122112111221221122111222111111111111111111111", "positions_angstrom": [[0.959, 8.559, 11.897], [8.002, 7.991, 6.082], [7.133, 3.147, 7.453], [7.827, 6.576, 9.511], [0.507, 4.386, 9.536], [8.863, 3.274, 5.546], [6.727, 7.056, 5.696], [1.797, 2.548, 8.532], [9.02, 8.43, 12.965], [2.932, 6.873, 12.541], [1.425, 6.543, 10.476], [3.029, 1.208, 6.618], [8.722, 5.445, 14.189], [4.922, 1.049, 11.35], [7.292, 2.358, 11.404], [2.165, 7.67, 11.344], [7.755, 9.486, 5.421], [6.931, 1.698, 5.196], [3.38, 5.579, 13.41], [1.92, 9.127, 16.143], [6.109, 5.636, 7.828], [7.339, 0.576, 7.557], [8.735, 2.284, 12.257], [2.779, 5.827, 8.434], [5.842, 5.8, 6.241], [6.678, 1.872, 8.324], [9.803, 2.257, 8.001], [6.895, 0.259, 5.998], [4.497, 9.047, 9.606], [0.821, 2.62, 15.809], [9.83, 1.95, 15.994], [10.271, 7.116, 8.214], [10.006, 3.238, 6.683], [3.698, 0.642, 12.279], [4.319, 4.554, 12.586], [5.298, 10.439, 6.0], [5.455, 5.244, 10.254], [4.488, 4.169, 11.013], [10.113, 4.796, 7.128], [2.876, 5.554, 6.834], [8.895, 7.682, 8.872], [2.955, 4.357, 10.508], [6.929, 3.825, 11.911], [5.475, 7.766, 9.413], [9.877, 8.952, 11.714], [0.719, 2.28, 13.051], [8.03, 8.326, 7.667], [2.129, 4.768, 14.167], [1.516, 6.285, 6.249], [5.415, 1.334, 15.247], [10.234, 1.61, 12.01], [4.183, 9.732, 8.166], [4.736, 2.574, 10.738], [0.881, 2.665, 6.034], [4.234, 6.1, 6.111], [9.348, 8.595, 10.173], [0.369, 8.539, 16.27], [9.948, 0.053, 11.969], [1.897, 5.239, 9.694], [3.01, 3.944, 6.641], [10.464, 6.344, 6.79], [6.355, 4.455, 5.426], [4.367, 0.51, 7.204], [6.358, 1.232, 12.129], [0.114, 1.955, 10.488], [6.222, 6.314, 9.296], [2.219, 2.569, 6.952], [7.271, 3.165, 5.84], [0.355, 2.795, 9.188], [3.204, 8.544, 10.447], [9.401, 7.14, 5.784], [5.075, 1.674, 8.106], [7.211, 9.772, 16.489], [9.19, 10.06, 23.376], [3.756, 10.023, 19.7], [8.941, 9.612, 18.584], [5.69, 8.596, 21.982], [9.231, 5.838, 19.661], [2.19, 0.819, 21.796], [2.191, 3.344, 21.984], [7.441, 0.853, 23.751], [7.44, 8.269, 17.958], [1.992, 9.824, 17.684], [0.341, 7.288, 20.151], [7.44, 7.478, 22.272], [3.939, 6.104, 23.743], [4.127, 3.871, 16.498], [3.925, 0.267, 14.186], [2.191, 10.061, 23.377], [3.942, 8.912, 23.803], [9.188, 0.814, 21.793], [5.637, 0.663, 19.746], [7.484, 1.566, 20.077], [8.769, 3.116, 15.56], [2.107, 7.425, 18.371], [7.339, 6.895, 19.919], [7.85, 3.828, 13.777], [3.941, 0.854, 23.747], [2.191, 8.594, 21.985], [6.151, 9.428, 19.055], [5.691, 6.07, 21.79], [2.104, 6.063, 19.774], [3.94, 2.229, 22.276], [9.19, 3.339, 21.987], [5.691, 4.813, 23.372], [7.437, 3.664, 23.802], [3.939, 7.48, 22.274], [0.624, 3.528, 18.211], [7.439, 8.912, 23.799], [3.93, 8.582, 18.297], [3.994, 2.04, 20.157], [0.442, 3.661, 23.802], [8.979, 4.386, 18.389], [5.691, 10.062, 23.376], [9.192, 8.591, 21.984], [0.438, 6.102, 23.752], [9.326, 0.884, 19.537], [4.02, 7.1, 20.112], [9.194, 6.063, 21.791], [2.175, 0.793, 19.588], [2.185, 6.068, 21.793], [3.941, 3.663, 23.802], [2.278, 2.226, 18.221], [0.298, 8.593, 18.462], [0.44, 7.474, 22.277], [2.675, 4.701, 18.466], [4.22, 3.291, 18.395], [0.6, 5.06, 16.867], [0.441, 8.91, 23.804], [7.44, 6.105, 23.743], [4.605, 9.692, 16.775], [2.19, 4.812, 23.375], [7.439, 2.226, 22.277], [0.52, 4.774, 19.851], [5.353, 4.616, 19.248], [0.441, 2.226, 22.276], [5.69, 3.346, 21.982], [9.291, 7.114, 18.091], [5.525, 1.611, 17.954], [0.416, 2.105, 20.099], [5.693, 0.82, 21.795], [9.191, 4.811, 23.376], [0.438, 0.851, 23.748], [0.536, 10.091, 19.804], [3.338, 2.358, 14.372], [5.202, 10.314, 10.341], [2.192, 10.091, 14.915], [3.018, 7.888, 16.179], [6.2, 3.958, 14.705], [4.209, 6.109, 14.69], [2.652, 5.619, 16.315], [5.469, 7.21, 17.926], [4.817, 3.023, 15.114], [7.308, 2.048, 9.809], [9.825, 1.834, 17.706], [8.929, 9.076, 14.991], [5.874, 0.405, 16.639], [7.627, 7.334, 16.106], [5.139, 9.254, 14.019], [1.707, 2.977, 14.292], [9.548, 0.573, 15.273], [5.619, 6.26, 19.718], [5.37, 7.8, 15.437], [8.991, 5.419, 16.306]]}, "structure_after_r2SCAN": {"cell_angstrom": [10.5, 10.5, 29.0], "elements": "O Si O O O O O O O O O O O Si Si Si O O Si Si O O O O Si Si O Si Si O Si O Si O O O O Si O Si Si O O O Si O O O O O Si O O O O O O O Si O Si O Si O O Si Si Si Si O O O O Hf O O O Hf O O O Hf O O Hf O O Hf Hf O O Hf O O O O Hf O O O O Hf Hf O Hf O Hf Hf O Hf O O O Hf O O Hf O O Hf O O O Hf Hf O Hf O O O O Hf Hf O O Hf O O O O O Hf O O O O O O O O Dy O Al O O Dy Al O O Al O Al Dy Dy", "tags": "10011000111011110011001000001110011011000111110101101001111000011100110012112122211122112221111112212122222121121222112122112111221221122111222111111111111111111111", "positions_angstrom": [[0.98, 8.601, 11.874], [8.002, 7.991, 6.082], [7.133, 3.147, 7.453], [7.831, 6.575, 9.516], [0.501, 4.398, 9.527], [8.863, 3.274, 5.546], [6.727, 7.056, 5.696], [1.797, 2.548, 8.532], [9.052, 8.429, 12.957], [2.916, 6.895, 12.556], [1.424, 6.555, 10.478], [3.029, 1.208, 6.618], [8.726, 5.48, 14.194], [4.92, 1.065, 11.332], [7.29, 2.372, 11.402], [2.171, 7.684, 11.333], [7.755, 9.486, 5.421], [6.931, 1.698, 5.196], [3.371, 5.595, 13.407], [1.9, 9.135, 16.143], [6.109, 5.636, 7.828], [7.339, 0.576, 7.557], [8.727, 2.288, 12.271], [2.779, 5.827, 8.434], [5.842, 5.8, 6.241], [6.678, 1.872, 8.324], [9.803, 2.257, 8.001], [6.895, 0.259, 5.998], [4.515, 9.054, 9.601], [0.828, 2.616, 15.812], [9.833, 1.948, 15.975], [10.271, 7.116, 8.214], [10.006, 3.238, 6.683], [3.695, 0.647, 12.258], [4.314, 4.58, 12.576], [5.298, 10.439, 6.0], [5.439, 5.26, 10.246], [4.47, 4.191, 10.998], [10.113, 4.796, 7.128], [2.876, 5.554, 6.834], [8.895, 7.682, 8.872], [2.932, 4.362, 10.514], [6.945, 3.849, 11.894], [5.496, 7.78, 9.403], [9.891, 8.964, 11.698], [0.704, 2.288, 13.065], [8.03, 8.326, 7.667], [2.122, 4.779, 14.171], [1.516, 6.285, 6.249], [5.394, 1.336, 15.248], [10.226, 1.622, 12.009], [4.183, 9.732, 8.166], [4.728, 2.593, 10.738], [0.881, 2.665, 6.034], [4.234, 6.1, 6.111], [9.351, 8.6, 10.169], [0.348, 8.55, 16.266], [9.936, 0.067, 11.955], [1.888, 5.25, 9.687], [3.01, 3.944, 6.641], [10.464, 6.344, 6.79], [6.355, 4.455, 5.426], [4.367, 0.51, 7.204], [6.346, 1.255, 12.133], [0.118, 1.989, 10.5], [6.226, 6.322, 9.289], [2.219, 2.569, 6.952], [7.271, 3.165, 5.84], [0.354, 2.806, 9.181], [3.228, 8.54, 10.448], [9.401, 7.14, 5.784], [5.075, 1.674, 8.106], [7.214, 9.801, 16.517], [9.172, 10.026, 23.379], [3.734, 10.024, 19.699], [8.922, 9.603, 18.61], [5.671, 8.562, 21.986], [9.214, 5.831, 19.658], [2.172, 0.785, 21.799], [2.172, 3.31, 21.988], [7.422, 0.819, 23.755], [7.424, 8.285, 17.946], [1.975, 9.82, 17.683], [0.324, 7.279, 20.155], [7.421, 7.443, 22.276], [3.92, 6.07, 23.747], [4.119, 3.865, 16.49], [3.91, 0.291, 14.162], [2.172, 10.027, 23.38], [3.923, 8.878, 23.807], [9.17, 0.779, 21.796], [5.619, 0.655, 19.744], [7.468, 1.556, 20.089], [8.788, 3.122, 15.529], [2.088, 7.421, 18.375], [7.319, 6.87, 19.942], [7.87, 3.867, 13.748], [3.922, 0.82, 23.751], [2.172, 8.56, 21.988], [6.126, 9.412, 19.08], [5.672, 6.036, 21.794], [2.092, 6.055, 19.766], [3.922, 2.195, 22.28], [9.172, 3.305, 21.991], [5.672, 4.779, 23.376], [7.419, 3.629, 23.806], [3.92, 7.446, 22.277], [0.597, 3.536, 18.187], [7.421, 8.877, 23.802], [3.923, 8.578, 18.308], [3.973, 2.035, 20.16], [0.423, 3.626, 23.806], [8.967, 4.378, 18.389], [5.673, 10.028, 23.379], [9.173, 8.556, 21.988], [0.419, 6.068, 23.756], [9.309, 0.881, 19.527], [4.006, 7.086, 20.12], [9.175, 6.029, 21.795], [2.155, 0.792, 19.58], [2.166, 6.034, 21.797], [3.922, 3.629, 23.805], [2.256, 2.231, 18.227], [0.278, 8.586, 18.466], [0.421, 7.44, 22.281], [2.66, 4.703, 18.452], [4.2, 3.281, 18.381], [0.574, 5.067, 16.849], [0.422, 8.876, 23.807], [7.421, 6.07, 23.747], [4.612, 9.674, 16.798], [2.171, 4.778, 23.379], [7.42, 2.192, 22.281], [0.508, 4.775, 19.833], [5.316, 4.609, 19.249], [0.422, 2.191, 22.28], [5.672, 3.312, 21.985], [9.269, 7.106, 18.088], [5.498, 1.598, 17.955], [0.389, 2.093, 20.103], [5.674, 0.786, 21.798], [9.172, 4.777, 23.379], [0.42, 0.817, 23.751], [0.521, 10.089, 19.798], [3.343, 2.382, 14.346], [5.218, 10.321, 10.342], [2.195, 10.108, 14.927], [2.997, 7.893, 16.18], [6.224, 3.941, 14.703], [4.198, 6.109, 14.696], [2.638, 5.627, 16.319], [5.461, 7.196, 17.944], [4.822, 3.031, 15.103], [7.304, 2.052, 9.813], [9.803, 1.83, 17.689], [8.915, 9.072, 14.973], [5.857, 0.405, 16.631], [7.598, 7.357, 16.104], [5.126, 9.279, 14.038], [1.705, 2.991, 14.289], [9.559, 0.566, 15.261], [5.602, 6.253, 19.704], [5.348, 7.801, 15.435], [8.955, 5.428, 16.309]]}, "notes_on_the_results": {"known_limit": "Where our DFT code holds a lanthanide's 4f shell in the core, it uses pslibrary's PAW files with an added f projector. That projector was set by agreement with VASP, so a repeat in VASP isn't wholly independent. "}, "run_times": ["melt and quench of 2 cells with the learned potential PET-MAD, 64 runs (164 atoms): 2,225 to 6,183 s each on 4 vCPUs (AMD EPYC, Intel Xeon).", "r²SCAN relaxation in our DFT code, 128 runs (164 atoms): 113 to 864 s each on 16 vCPUs (AMD EPYC, Intel Xeon).", "HSE06 single point in our DFT code, 4 runs (164 atoms): 510 to 821 s each on 16 vCPUs (AMD EPYC, Intel Xeon)."]}